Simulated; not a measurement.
{"property": "hyperfine couplings of a paramagnetic defect, as ESR and ENDOR would see them", "host": "4H-SiC", "formula": "SiC", "defect": "B on a site of Si next to vanadium (V, which isn't a vacancy) on a site of Si", "symbol": "B_Si–V_Si", "charge": -1, "spin_S": "1/2", "lies_on": "the hexagonal site of Si and the quasi-cubic site of Si", "method": "Every coupling is calculated by DFT, and not measured, in the plane-wave PAW program VASP 6.6.1 (a patched build), with the tensors as in Szász, Hornos, Marsman and Gali (Phys. Rev. B 88, 075202). Each is under its method's name: the screened hybrid HSE06; DD-PBE0, an unscreened hybrid with a share of 1/ε∞ = 0.151 of exact exchange (with ε∞ from r²SCAN in our DFT code); the meta-GGA r²SCAN; or the GGA PBEsol. With less exact exchange a trapped carrier tends to spread further. The cell has 160 sites, on r²SCAN's lattice from our DFT code, with the Γ point alone, a cutoff of 400 eV and the PAW files B, C, Si_GW and V_pv. The starting structure and the spin came from an earlier search over sites, shapes and spins, in r²SCAN and HSE06 in our DFT code. HSE06 relaxed it at that spin, aiming at forces under 0.05 eV/Å. Each method was then made self-consistent at that one structure and spin, from HSE06's orbitals. To show the one k-point's error, which is probably smaller in the hybrids, PBEsol was also run on a 2×2×2 Monkhorst–Pack mesh. The contact term includes VASP's perturbative term for the core's polarisation at B, C and V, which VASP finds with a GGA's potential in every method. It leaves out the frozen core's polarisation at Si. The calculation is scalar-relativistic, with no spin–orbit coupling, and so has no g shift and no orbital term. It has no vibrations either. Nuclear spins, moments and abundances are from EasySpin's table, after Stone (IAEA INDC(NDS)-0658 and 0650). For V the quadrupole moment is from Stone's later table (INDC(NDS)-0833).", "lab_check": "For transition-metal guests' own nuclei, the method missed its check against 28 measured couplings: HSE06's median error in a coupling's size was 39%, with 8 within 30%. DD-PBE0's was 39%, r²SCAN's 51% and PBEsol's 48%. Even the 16 d³ and d⁵ ions of V to Fe, which have little orbital moment, were all too small in size in HSE06, by 30 to 57%. The 5 d⁷ and d⁸ ions of Co, Ni and Cu, whose orbital term is left out, were all too large, by 15 to 216%. For nuclei other than transition-metal guests' own, the method passed its check against 73 measured couplings of 45 centres: HSE06's median error in a coupling's size was 7%, with 65 within 30%. DD-PBE0's was 7%, r²SCAN's 10% and PBEsol's 19%. HSE06's median error in 16 measured quadrupole couplings' sizes was 8%, and 58 of 71 centres had the point group of their source's model. Signs weren't checked, and many of the measured values were read from abstracts or from others' tables. Another 8 measured centres have no finished calculation.", "known_error": "In tests in HSE06 on a few centres, the largest coupling of the atom with the most spin changed by up to 7% in a cell twice as large (5 centres, in SiC, AlN, Si₃N₄ and HfO₂), by up to 3% with a higher cutoff and finer grids (9 centres), and by under 1% when relaxed further (10). In the first two of those tests, weaker couplings changed by up to 11% and 6%. All of those were at the Γ point. For five more centres in smaller cells of InGaZnO₄, In₂O₃ and ZnO, three of them at a mean-value point, the higher cutoff and finer grids changed none by over 4%. In narrower gaps the spin reaches further, and the errors are larger: for Se⁺ in Si, in PBEsol, 512 sites on a mesh changed the nearest Si's coupling by about 20%, and a weaker one by over a factor of two. Each PAW file was tested on a few small radicals or free ions, against all-electron X2C in PySCF in the same functional, with the coupling's operator by our own code. Each isotope below has VASP's error in a for the worst test with s-like spin, and for the worst with pure p or d spin, whose a comes from polarisation alone, where there was such a test. Those errors are percentages of the all-electron HSE06 value, and a positive one lies on the side away from zero. With p or d spin, much of r²SCAN's and PBEsol's difference from HSE06 in a is this error in the core's treatment, so b and the atoms' spins compare the functionals more fairly. The field gradients weren't tested in that way. Quadrupole couplings of B, Zn, Ga, Ge and In may be somewhat off. Searching 61 defects again, with three times the random moves, found a lower state at 7 of their 183 stable charges (4%).", "definitions": "Couplings are for H = S·A·I, with the state's whole spin S, and include the sign of the isotope's magnetic moment. The isotropic part a is the contact term. The axial part b is half of the dipolar principal value of largest size, so an axial tensor has a + 2b along its axis and a − b across it. At g = 2, 28.0 MHz splits a line by 1 mT. Vzz is the electric field gradient's principal value of largest size, and η is |Vxx − Vyy|/|Vzz|. In the methods other than HSE06, b and Vzz are from the principal values whose axes lie nearest to HSE06's. An atom's spin is the net spin, in electrons, of all the space that is nearer to it than to any other atom, so a vacancy's is shared among its neighbours. The parts by angular momentum are those within its PAW sphere, which misses much of a diffuse orbital and can take in some of a neighbour's. Places are in Å from the defect's middle. They and the axes are in the Cartesian frame of the primitive cell below. A small v is a vacancy.", "notes": ["Spin lies in the d shell of V. Except in high-spin d⁵ and octahedral d³, the missing orbital term can change its couplings by up to a factor of three, or even their sign."], "structure_in_HSE06": {"in_words": "One B lies on a 4-fold site of Si, with 4 C at 1.73 to 1.79 Å. One V lies on a 4-fold site of Si, with 4 C at 1.95 to 2.02 Å. Those two atoms are 3.00 Å apart.", "atoms_as_element_x_y_z_spin": ["B 0.76 0.45 -1.21 0.01", "V -0.76 -0.45 1.21 1.02", "C 0.80 0.48 0.52 -0.03", "C 0.74 2.10 -1.79 0.00", "C 2.18 -0.40 -1.79 0.00", "C -0.71 -0.40 -1.76 0.00", "C -0.79 -2.34 0.68 -0.02", "C -2.41 0.49 0.67 -0.01", "C -0.81 -0.47 3.23 -0.01"]}, "spin_on_all_atoms_by_element": {"HSE06": {"B": 0.01, "C": -0.09, "Si": 0.05, "V": 1.02}, "DD-PBE0": {"B": 0.01, "C": -0.06, "Si": 0.06, "V": 0.98}, "r²SCAN": {"B": 0.02, "C": -0.06, "Si": 0.07, "V": 0.98}, "PBEsol": {"B": 0.02, "C": -0.01, "Si": 0.09, "V": 0.9}, "PBEsol on the mesh": {"B": 0.01, "C": -0.01, "Si": 0.08, "V": 0.91}}, "isotopes": {"⁵¹V": {"I": "7/2", "γ/2π_MHz/T": 11.213, "Q_barn": -0.052, "natural_abundance_percent": 99.75, "tests_on_radicals": {"with pure d spin": {"all_electron_a_in_HSE06_MHz": -278, "VASP's_error_percent": {"HSE06": 1, "PBEsol": 5}}}}, "¹¹B": {"I": "3/2", "γ/2π_MHz/T": 13.663, "Q_barn": 0.04059, "natural_abundance_percent": 80.1, "tests_on_radicals": {"with s-like spin": {"all_electron_a_in_HSE06_MHz": 375, "VASP's_error_percent": {"HSE06": 1, "r²SCAN": 2, "PBEsol": 4}}, "with pure p spin": {"all_electron_a_in_HSE06_MHz": -22.0, "VASP's_error_percent": {"HSE06": 99, "r²SCAN": -81, "PBEsol": 5}}, "VASP's_error_in_b_in_HSE06_percent": 2}}, "²⁹Si": {"I": "1/2", "γ/2π_MHz/T": -8.465, "natural_abundance_percent": 4.6832, "tests_on_radicals": {"with s-like spin": {"all_electron_a_in_HSE06_MHz": -416, "VASP's_error_percent": {"HSE06": 1, "r²SCAN": -5, "PBEsol": 2}}, "with pure p spin": {"all_electron_a_in_HSE06_MHz": -145, "VASP's_error_percent": {"HSE06": 3, "r²SCAN": -15, "PBEsol": 8}}, "VASP's_error_in_b_in_HSE06_percent": -1}}, "¹³C": {"I": "1/2", "γ/2π_MHz/T": 10.708, "natural_abundance_percent": 1.07, "tests_on_radicals": {"with s-like spin": {"all_electron_a_in_HSE06_MHz": 288, "VASP's_error_percent": {"HSE06": 1, "r²SCAN": 9, "PBEsol": 5}}, "with pure p spin": {"all_electron_a_in_HSE06_MHz": 83.2, "VASP's_error_percent": {"HSE06": 5, "r²SCAN": 40, "PBEsol": 19}}, "VASP's_error_in_b_in_HSE06_percent": 3}}}, "about_the_shells": "No symmetry was imposed on the runs. The approximate point group has those of the crystal's operations that keep the nearby atoms within 0.07 Å (0.2 Å in a flexible network, if its bonds match), and the main spins and their couplings within 15%, in HSE06 or on a mesh if one was run. Spins and tensors are averaged over it, since the supercell and its k-point often have less symmetry than the defect. Where they split like nuclei by more than that, the group found is too low. A shell is the nuclei of one element that lie about as far from the defect's middle and whose principal values match within about 5% of the largest, by symmetry or by chance. Its values are their mean, and its place, neighbours and axis are those of one of them. Only the defect's own atoms, those with the most spin and the most strongly coupled are given, and none that lies nearly as close to the defect's image in the next cell. The values are for one frozen structure, whose spin can be gathered on fewer atoms than ESR finds. A real centre that hops or tunnels between like distortions shows their average, and one on another of the host's sites may differ.", "approximate_point_group": "C1", "shells": [{"nucleus": "⁵¹V", "count": 1, "role": "the defect's own and the one with the most spin in HSE06", "place_Å": "-0.76 -0.45 1.21", "neighbours": "4 C at 1.95 to 2.02 Å", "spin_on_each_atom": {"HSE06": 1.024, "DD-PBE0": 0.984, "r²SCAN": 0.976, "PBEsol": 0.902, "PBEsol on the mesh": 0.914}, "spin_in_its_sphere_in_HSE06": {"s": 0.009, "d": 0.996}, "isotropic_a_MHz": {"HSE06": -63.3, "DD-PBE0": -60.6, "PBEsol": -57.2, "PBEsol on the mesh": -58.5}, "core's_part_of_a_in_HSE06_MHz": -253, "axial_b_MHz": {"HSE06": -82.8, "DD-PBE0": -80.4, "r²SCAN": -75.8, "PBEsol": -68.5, "PBEsol on the mesh": -66.4}, "principal_values_in_HSE06_MHz": [-229, 91.5, -52.5], "quadrupole_coupling_eQVzz/h_MHz": {"HSE06": -7.55, "DD-PBE0": -7.26, "r²SCAN": -6.99, "PBEsol": -6.1, "PBEsol on the mesh": -5.87}, "η_in_HSE06": 0.91}, {"nucleus": "¹¹B", "count": 1, "role": "the defect's own", "place_Å": "0.76 0.45 -1.21", "from_the_nearest_atom_with_the_most_spin_Å": 3.0, "neighbours": "4 C at 1.73 to 1.79 Å", "spin_on_each_atom": {"HSE06": 0.014, "DD-PBE0": 0.015, "r²SCAN": 0.016, "PBEsol": 0.016, "PBEsol on the mesh": 0.015}, "spin_in_its_sphere_in_HSE06": {"s": 0.004, "p": 0.009}, "isotropic_a_MHz": {"HSE06": 19.2, "DD-PBE0": 20.7, "r²SCAN": 24.4, "PBEsol": 26.0, "PBEsol on the mesh": 22.7}, "core's_part_of_a_in_HSE06_MHz": -0.97, "axial_b_MHz": {"HSE06": 1.71, "DD-PBE0": 1.71, "r²SCAN": 1.74, "PBEsol": 1.71, "PBEsol on the mesh": 1.63}, "principal_values_in_HSE06_MHz": [22.6, 17.7, 17.3], "axis_of_b_in_HSE06": "-0.32 -0.19 0.93", "quadrupole_coupling_eQVzz/h_MHz": {"HSE06": 0.28, "DD-PBE0": 0.27, "r²SCAN": 0.27, "PBEsol": 0.26, "PBEsol on the mesh": 0.22}, "η_in_HSE06": 0.2}, {"nucleus": "²⁹Si", "count": 1, "place_Å": "-2.35 2.23 1.32", "from_the_nearest_atom_with_the_most_spin_Å": 3.11, "neighbours": "4 C at 1.85 to 1.89 Å", "spin_on_each_atom": {"HSE06": 0.01, "DD-PBE0": 0.011, "r²SCAN": 0.012, "PBEsol": 0.014, "PBEsol on the mesh": 0.012}, "spin_in_its_sphere_in_HSE06": {"s": 0.004, "p": 0.005}, "isotropic_a_MHz": {"PBEsol": -48.0, "PBEsol on the mesh": -36.9}, "axial_b_MHz": {"HSE06": -1.92, "DD-PBE0": -1.98, "r²SCAN": -2.05, "PBEsol": -2.12, "PBEsol on the mesh": -2.04}, "principal_values_in_HSE06_MHz": [-36.8, -31.2, -30.8], "axis_of_b_in_HSE06": "0.04 0.97 0.25"}, {"nucleus": "²⁹Si", "count": 1, "place_Å": "0.75 -3.14 1.33", "from_the_nearest_atom_with_the_most_spin_Å": 3.09, "neighbours": "4 C at 1.86 to 1.89 Å", "spin_on_each_atom": {"HSE06": 0.008, "DD-PBE0": 0.009, "r²SCAN": 0.01, "PBEsol": 0.012, "PBEsol on the mesh": 0.01}, "spin_in_its_sphere_in_HSE06": {"s": 0.003, "p": 0.005, "d": -0.001}, "isotropic_a_MHz": {"PBEsol": -45.6, "PBEsol on the mesh": -32.3}, "axial_b_MHz": {"HSE06": -1.68, "DD-PBE0": -1.72, "r²SCAN": -1.7, "PBEsol": -1.91, "PBEsol on the mesh": -1.78}, "principal_values_in_HSE06_MHz": [-33.4, -28.6, -28.2], "axis_of_b_in_HSE06": "0.78 -0.54 0.33"}, {"nucleus": "²⁹Si", "count": 1, "place_Å": "-2.35 -1.35 3.84", "from_the_nearest_atom_with_the_most_spin_Å": 3.2, "neighbours": "4 C at 1.87 to 1.90 Å", "spin_on_each_atom": {"HSE06": 0.008, "DD-PBE0": 0.009, "r²SCAN": 0.01, "PBEsol": 0.012, "PBEsol on the mesh": 0.011}, "spin_in_its_sphere_in_HSE06": {"s": 0.003, "p": 0.005}, "isotropic_a_MHz": {"HSE06": -25.9, "DD-PBE0": -28.6, "r²SCAN": -31.8, "PBEsol": -37.5, "PBEsol on the mesh": -34.3}, "axial_b_MHz": {"HSE06": -1.78, "DD-PBE0": -1.82, "r²SCAN": -1.84, "PBEsol": -1.94, "PBEsol on the mesh": -1.71}, "principal_values_in_HSE06_MHz": [-29.4, -24.2, -24.0], "axis_of_b_in_HSE06": "0.75 0.51 -0.42"}, {"nucleus": "²⁹Si", "count": 1, "place_Å": "-2.31 0.44 -1.21", "from_the_nearest_atom_with_the_most_spin_Å": 3.01, "neighbours": "4 C at 1.88 to 1.90 Å", "spin_on_each_atom": {"HSE06": 0.005, "DD-PBE0": 0.006, "r²SCAN": 0.007, "PBEsol": 0.007, "PBEsol on the mesh": 0.007}, "spin_in_its_sphere_in_HSE06": {"s": 0.002, "p": 0.003}, "isotropic_a_MHz": {"HSE06": -22.0, "DD-PBE0": -24.2, "r²SCAN": -29.4, "PBEsol": -27.7, "PBEsol on the mesh": -29.6}, "axial_b_MHz": {"HSE06": -1.16, "DD-PBE0": -1.15, "r²SCAN": -1.22, "PBEsol": -0.98, "PBEsol on the mesh": -1.18}, "principal_values_in_HSE06_MHz": [-24.3, -21.1, -20.6], "axis_of_b_in_HSE06": "0.21 -0.09 0.97"}, {"nucleus": "¹³C", "count": 1, "place_Å": "0.80 0.48 0.52", "from_the_nearest_atom_with_the_most_spin_Å": 1.95, "neighbours": "1 B at 1.73 Å, 2 Si at 1.87 to 1.88 Å and 1 V at 1.95 Å", "spin_on_each_atom": {"HSE06": -0.029, "DD-PBE0": -0.021, "r²SCAN": -0.022, "PBEsol": -0.01, "PBEsol on the mesh": -0.011}, "spin_in_its_sphere_in_HSE06": {"s": -0.004, "p": -0.025}, "isotropic_a_MHz": {"HSE06": -20.0, "DD-PBE0": -17.0, "r²SCAN": -17.3, "PBEsol": -13.3, "PBEsol on the mesh": -14.2}, "core's_part_of_a_in_HSE06_MHz": 4.96, "axial_b_MHz": {"HSE06": 1.87, "DD-PBE0": 1.65, "r²SCAN": 1.61, "PBEsol": 1.53, "PBEsol on the mesh": 1.33}, "principal_values_in_HSE06_MHz": [-23.2, -20.6, -16.3], "axis_of_b_in_HSE06": "0.06 0.16 0.98"}, {"nucleus": "¹³C", "count": 1, "place_Å": "-0.81 -0.47 3.23", "from_the_nearest_atom_with_the_most_spin_Å": 2.02, "neighbours": "3 Si at 1.87 to 1.88 Å and 1 V at 2.02 Å", "spin_on_each_atom": {"HSE06": -0.011, "DD-PBE0": -0.006, "r²SCAN": -0.006, "PBEsol": 0.0, "PBEsol on the mesh": 0.002}, "spin_in_its_sphere_in_HSE06": {"s": -0.003, "p": -0.016}, "isotropic_a_MHz": {"HSE06": -19.9, "DD-PBE0": -17.8, "r²SCAN": -16.6, "PBEsol": -15.7, "PBEsol on the mesh": -16.3}, "core's_part_of_a_in_HSE06_MHz": 2.88, "axial_b_MHz": {"HSE06": 0.82, "DD-PBE0": 0.8, "r²SCAN": 0.87, "PBEsol": 0.83, "PBEsol on the mesh": 0.7}, "principal_values_in_HSE06_MHz": [-21.5, -19.9, -18.2]}], "agreement_between_methods": {"about": "Each is against HSE06. The overlap is 1 − Σ|s − s′|/Σ(|s| + |s′|) over all atoms, and is 1 where their spins are the same. The counts and the mean are over the shells above that have a principal value of 5 MHz or more in HSE06, and the mean is of the changes' sizes, in the principal value whose axis lies nearest to that of HSE06's largest.", "DD-PBE0": {"overlap_of_the_atoms'_spins": 0.97, "shells_with_the_same_sign_of_a": "8 of 8", "same_strongest_shell": true, "mean_change_in_the_largest_principal_value_percent": 9}, "r²SCAN": {"overlap_of_the_atoms'_spins": 0.96, "shells_with_the_same_sign_of_a": "8 of 8", "same_strongest_shell": true, "mean_change_in_the_largest_principal_value_percent": 21}, "PBEsol": {"overlap_of_the_atoms'_spins": 0.89, "shells_with_the_same_sign_of_a": "8 of 8", "same_strongest_shell": true, "mean_change_in_the_largest_principal_value_percent": 32}}, "host_crystal": {"space_group": "P6_3mc", "primitive_cell_Å": ["3.0779 0.0000 0.0000", "-1.5390 2.6655 0.0000", "0.0000 0.0000 10.0772"], "supercell_matrix": [[0, 4, 0], [2, -1, -1], [-5, -2, 0]], "nearest_image_Å": 12.3}, "run_times": ["a rough start in PBEsol or PBEsol+U, an HSE06 relaxation, and the couplings in HSE06 and then in the three other methods, and in PBEsol on a mesh, in VASP (160 atoms): 4,889 s on 16 vCPUs (Intel Xeon)."]}